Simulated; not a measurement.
{"formula": "NaSr3NbO6", "space_group": "R-3c", "property": "Seebeck coefficient against doping and temperature", "of": {"carriers": "holes"}, "method": {"name": "Boltzmann equation at a constant relaxation time, on r²SCAN's bands with spin–orbit coupling", "program": "The DFT code and BoltzTraP2 26.3.1", "known_error": "In our only tests with gaps over 1 eV in r²SCAN, on three oxides and TiCoSb, whose gaps reach 2.2 eV, it fell short of all 14 measured coefficients, typically by a third."}, "notes": ["BoltzTraP2 interpolated the bands from 94 k-points that symmetry leaves distinct, and misses further points near the edges by about 3 meV.", "Each mass is that of one parabolic band with as many holes and the same conductivity or Seebeck coefficient.", "The values without an axis are for grains of all orientations side by side.", "While one sign of carrier conducts, the coefficient depends on how the relaxation time changes with energy, and not on its length. The second set of values has scattering in proportion to the density of states, which in doped crystals missed measurements by more, nearly always falling short, and sometimes had the wrong sign.", "Doping only moves the Fermi level in the static crystal's bands, which is crude at 10²¹ per cm³. Phonon drag and polarons are left out, and whether the crystal can be so doped or so heated isn't calculated.", "The remaining notes are on the crystal's structure and ground state.", "In a wide-gap oxide of Ti, V, Nb, Ta, Mo or W, the gap in r²SCAN is typically 0 to 15% below the measured edge of absorption, by our tests."], "caution": "Some of these results are doubtful; see the notes after them.", "values": {"net_doping_per_cm3": [1e+18, 1e+19, 1e+20, 1e+21], "seebeck_coefficient_microvolt_per_K": {"300 K": [737, 539, 342, 151], "600 K": [814, 615, 417, 222], "900 K": [859, 661, 462, 266]}, "seebeck_coefficient_with_scattering_by_density_of_states_microvolt_per_K": {"300 K": [680, 482, 285, 100], "600 K": [766, 568, 370, 176], "900 K": [820, 622, 423, 228]}, "seebeck_coefficient_by_axis_microvolt_per_K": {"a": {"300 K": [741, 542, 345, 155], "600 K": [817, 619, 421, 225], "900 K": [862, 663, 465, 268]}, "c": {"300 K": [732, 533, 336, 145], "600 K": [807, 609, 411, 216], "900 K": [854, 656, 458, 261]}}, "conductivity_over_relaxation_time_1e18_per_ohm_m_s": {"300 K": [0.0069, 0.069, 0.68, 5.9], "600 K": [0.0041, 0.04, 0.4, 3.7], "900 K": [0.0028, 0.028, 0.28, 2.7]}, "conductivity_over_relaxation_time_by_axis_1e18_per_ohm_m_s": {"a": {"300 K": [0.0063, 0.063, 0.62, 5.5], "600 K": [0.0038, 0.038, 0.38, 3.5], "900 K": [0.0027, 0.027, 0.27, 2.6]}, "c": {"300 K": [0.008, 0.08, 0.79, 6.7], "600 K": [0.0045, 0.045, 0.44, 4.0], "900 K": [0.0031, 0.031, 0.3, 2.9]}}, "fermi_level_below_the_valence_band_top_eV": {"300 K": [-0.16, -0.11, -0.04, 0.03], "600 K": [-0.39, -0.27, -0.15, -0.03], "900 K": [-0.64, -0.46, -0.28, -0.1]}, "conductivity_mass_in_electron_masses": {"300 K": [4.1, 4.1, 4.2, 4.8], "600 K": [7.0, 7.0, 7.0, 7.7], "900 K": [9.9, 9.9, 10, 11]}, "seebeck_mass_in_electron_masses": {"300 K": [6.6, 6.6, 6.6, 6.2], "600 K": [6.0, 6.0, 6.0, 5.8], "900 K": [5.6, 5.7, 5.6, 5.6]}, "highest_power_factor_over_relaxation_time_1e10_W_per_m_K2_s": {"300 K": 14, "600 K": 18, "900 K": 19}, "doping_at_that_power_factor_per_cm3": {"300 K": 7e+20, "600 K": 1e+21, "900 K": 1e+21}, "seebeck_coefficient_at_that_power_factor_microvolt_per_K": {"300 K": 182, "600 K": 222, "900 K": 266}, "gap_of_these_bands_eV": 3.88}, "structure": {"cell": {"a": 9.781, "c": 11.579}, "sites": [["Na", "6a", 0, 0, 0.25], ["Sr", "18e", 0.3522, 0, 0.25], ["Nb", "6b", 0, 0, 0], ["O", "36f", 0.0256, 0.1792, 0.4004]], "relaxed_in": "r²SCAN", "starting_structure": "a calculated one from the Materials Project"}, "ground_state": {"method": "r²SCAN", "program": "dft", "energy_above_hull_meV_per_atom": 0, "magnetic_order": "none"}, "notes_on_the_results": {"notes": ["The bands have a gap of 3.88 eV, against a gap of 3.90 eV without spin–orbit coupling.", "Within 0.3 eV of their top, the valence bands have maxima at the zone-boundary point k = (0.5, 0.5, 0) (3 valleys), at a point near k = (0, 0, 1.25) (2 valleys, 0.03 eV lower), at the zone-boundary point k = (0, 1, 0.5) (one valley, 0.05 eV lower), at a point near k = (0, 0, 0.9) (2 valleys, 0.09 eV lower) and further off at other points. Here k is in the reciprocal axes of the conventional cell. Valleys with a barrier of under 15 meV between them count as one.", "The highest power factor is sought among the dopings of 10¹⁷ to 10²¹ per cm³ that give the coefficient the carriers' own sign, and leave the Fermi level within 0.5 eV of the gap. At 600 and 900 K it is still rising at one of those limits."]}, "run_times": {"this_property": ["r²SCAN+SOC single point with band energies, 2 runs (22 atoms, 32 k-points): 22 s (bands at 23 k-points) and 63 s (bands at 107 k-points) on 16 vCPUs (AMD EPYC).", "BoltzTraP2, band interpolation and Boltzmann transport (22 atoms, 23 bands, 94 irreducible k-points): 6 s on 4 vCPUs (AMD EPYC).", "BoltzTraP2, band interpolation and search for valleys (22 atoms, 23 bands, 94 irreducible k-points): 2 s on 4 vCPUs (AMD EPYC).", "Together these used 23 vCPU-minutes."]}}